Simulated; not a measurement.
{"title": "Diffusion of Cr through Ni₂Al₃, by Al vacancies", "series": ["Cr in intermetallic compounds, on a host atom's site", "Guests in Ni₂Al₃, on the Al site"], "method": "Plane-wave PAW DFT in our DFT code, in a neutral periodic cell of the ideal crystal, of fixed size, at 0 K, with no zero-point energy or spin–orbit coupling. The learned potential PET-MAD-S 1.6 proposed starting structures, and gives none of the values. r²SCAN relaxed them with quicker settings: a 2×2×2 k-mesh, a smearing of 0.2 eV, coarser grids, larger cores for a host's late metals, and plane waves that fade out around 390 eV. r²SCAN's energies are single points at those structures, on a 6×6×6 mesh (interpolated from a coarser one) with that cutoff at 510 eV and a search for lower electronic and magnetic states, and are extrapolated from a smearing of 0.1 eV to none. PBEsol, RPBE and optB86b-vdW gave single points on the coarse mesh, with spin only where r²SCAN has moments and with those structures stretched to each one's own lattice, and take r²SCAN's correction for the mesh.", "search": "The potential found 26 forms and tried 84 paths between them. r²SCAN then made 16 relaxations, screened the saddles that could matter by single points, and made 11 climbing-image elastic bands, from bent starts. No saddle's vibrations were calculated. The search allows one vacancy, within 5.2 Å of the guest, and at most one host atom on a wrong site, so it leaves out clusters of vacancies. This is diffusion through the perfect lattice, while in a real film grain boundaries are often much faster.", "definitions": "The migration barrier is the highest saddle of the lowest path found on which the guest can travel without end, over the defect's lowest form. The pair has to travel as a whole, so the vacancy must also get round the guest, or leave it and come back. A binding energy is positive where the two attract. The activation energies are the highest saddle over the lone guest on its site, with and without the cost of making the vacancy, and hold at low temperature while few guests are paired. But where a vacancy costs less than the binding energy, most guests on these sites are paired in equilibrium, so the one with equilibrium vacancies counts from the pair, and equals the migration barrier. Clusters aren't allowed for. A guest that prefers another sort of site has to pay that difference too. A removed host atom goes to a reservoir at either of two limits. Each is where the host meets that pure element (face-centred cubic Ni; face-centred cubic Al) or, if that comes first, where the other element's vacancies cost nothing. Each method has its own limits, which are named as in r²SCAN. These are outer bounds, which ignore antisites, the host's other compounds and any that the guest would form. A relaxation volume is by how much the defect would swell the crystal at a fixed shape (which the bulk modulus also assumes), and directions are on the conventional cell's three axes.", "known_errors": "Against measurements, the main method's activation energies with equilibrium vacancies, taken at a pure element's chemical potential or midway between the two and not at these records' narrower limits, were 51% off on average (2.25 eV, and at worst 101% too high, for Mo in MoSi₂) for 10 cases in TiC, ZrC, NbC, NiAl, MoSi₂, TiSi₂, CoSi₂ and TiN, and 9 were too high. That misses our mark for the values. The other functionals erred alike. The cell's size and the search's limits explain a part. The rest, which wasn't tested, is probably that real samples are off stoichiometry, and diffuse by clusters of defects or along boundaries. So diffusion in a real film may be many decades faster. The barrier wasn't checked apart from the other terms. In tests, a final mesh 1.6 times as dense moved 9 barriers by 0.01 eV on average (0.4% of their size, and 0.03 eV at most), and 21 vacancies' formation energies by 0.03 eV on average (1.4% of their size, and 0.13 eV at most). Cells of twice the size moved 14 barriers by 0.09 eV on average (3.0% of their size, and 0.39 eV at most), and 12 vacancies' formation energies by 0.07 eV on average (2.3% of their size, and 0.29 eV at most). VASP in our DFT code's place moved 7 barriers by 0.01 eV on average (0.3% of their size, and 0.02 eV at most), and 4 vacancies' formation energies by 0.01 eV on average (0.3% of their size, and 0.02 eV at most). The search can miss a lower path or form. Of 53 routes that a test searched again, twice as hard and with other potentials, 4 ended with a saddle or a resting form over 0.1 eV lower, and 2 with one that much higher, by up to 23% of the barrier. Binding energies are less sure in proportion. The denser mesh moved 7 of them by 0.03 eV on average (9% of their size, and 0.06 eV at most), and the larger cells moved 10 by 0.04 eV (10%, and 0.14 eV at most).", "doubts": ["Some of these results are doubtful; see the notes after them."], "host": {"name": "Ni₂Al₃", "structure": "Ni₂Al₃ type", "space_group": "P-3m1 (164)", "r²SCAN lattice constants, Å": [4.005, 4.005, 4.869], "r²SCAN bulk modulus, GPa": 145, "supercell": "90 sites, at least 11.96 Å from their images", "formation energy, eV per atom": {"r²SCAN": -0.64, "PBEsol": -0.62, "RPBE": -0.6, "optB86b-vdW": -0.62}, "r²SCAN mean Bader charges, e": {"Ni": -2.75, "Al": 1.83}, "r²SCAN chemical potentials, in eV from the pure elements'": {"Ni-rich": {"Ni": 0.0, "Al": -1.06}, "Al-rich": {"Ni": -1.6, "Al": 0.0}}}, "values": {"migration barrier, eV": {"r²SCAN": 0.75, "PBEsol": 0.62, "RPBE": 0.63, "optB86b-vdW": 0.61}, "vacancy's formation energy, eV": {"against pure Al": {"r²SCAN": 3.22, "PBEsol": 3.15, "RPBE": 2.77, "optB86b-vdW": 2.96}, "Ni-rich": {"r²SCAN": 2.15, "PBEsol": 2.12, "RPBE": 1.78, "optB86b-vdW": 1.93}, "Al-rich": {"r²SCAN": 3.22, "PBEsol": 3.15, "RPBE": 2.77, "optB86b-vdW": 2.96}}, "activation energy with equilibrium vacancies, eV": {"Ni-rich": {"r²SCAN": 2.86, "PBEsol": 2.67, "RPBE": 2.36, "optB86b-vdW": 2.48}, "Al-rich": {"r²SCAN": 3.93, "PBEsol": 3.71, "RPBE": 3.35, "optB86b-vdW": 3.51}}, "binding energy of the lowest pair, eV": {"r²SCAN": 0.04, "PBEsol": 0.07, "RPBE": 0.05, "optB86b-vdW": 0.06}, "activation energy at a fixed concentration of vacancies, eV": {"r²SCAN": 0.71, "PBEsol": 0.55, "RPBE": 0.58, "optB86b-vdW": 0.55}, "the path's highest hop that moves the guest": {"in which": "the guest moves 2.21 Å", "its top over the lowest pair, eV": {"r²SCAN": 0.52, "PBEsol": 0.62, "RPBE": 0.56, "optB86b-vdW": 0.61}}, "directions": "That barrier is for travel within the (0 0 1) plane or any equivalent. A vacancy that goes further than 5.2 Å from the guest wasn't tried, and might open more directions at that barrier.", "migration barrier in all three dimensions (an upper bound), eV": {"r²SCAN": 1.28, "PBEsol": 1.14, "RPBE": 1.12, "optB86b-vdW": 1.11}, "agreement": "r²SCAN, PBEsol, RPBE and optB86b-vdW put the migration barrier from 0.61 to 0.75 eV, a spread of 19% of r²SCAN's value."}, "rates": {"about": "Each is log₁₀ of a rate in s⁻¹, as ν exp(−E/kT) with that functional's energy. ν is 4.5 THz, the frequency in a sine-shaped well of the limiting hop's r²SCAN height, length and mass. That leaves out the entropy and the number of equivalent hops, which can add two or more decades, and an error of 0.1 eV is 0.75 decades at 400 °C.", "one pair's passages over the highest saddle": {"100 °C": {"r²SCAN": 2.5, "PBEsol": 4.2, "RPBE": 4.1, "optB86b-vdW": 4.4}, "400 °C": {"r²SCAN": 7.0, "PBEsol": 8.0, "RPBE": 7.9, "optB86b-vdW": 8.1}, "800 °C": {"r²SCAN": 9.1, "PBEsol": 9.7, "RPBE": 9.7, "optB86b-vdW": 9.8}}}, "the lowest form, in r²SCAN": {"form": "The guest is on a site of Al, 0.26 Å from its centre. Empty site: Al (2.5 Å from the guest).", "guest's nearest atoms' distances, Å": {"Ni": [2.44, 2.45, 2.57, 2.67, 2.67], "Al": [2.75, 2.76, 2.85, 2.85, 3.07]}, "guest's Bader charge, e": 0.69, "guest's Bader volume, Å³": 14.1, "guest's moment, μB": 3.33, "relaxation volume, Å³": -2.1, "atoms around the guest (x y z from it, Å)": "Ni 0.26 -0.15 2.42; Ni -1.82 1.05 -1.26; Ni 0.20 -0.11 -2.56; Ni 0.19 -2.42 -1.11; Ni 2.19 1.04 -1.10; Al 0.23 -2.40 1.33; Al 2.19 1.01 1.33; Al 0.21 2.19 -1.82; Al -1.79 -1.27 -1.82; Al 2.18 -1.26 -1.76"}, "the highest saddle, in r²SCAN": {"on a hop in which": "an atom of Al moves 2.39 Å", "that atom's nearest atoms' distances, Å": {"Ni": [2.24, 2.24]}, "guest's nearest atoms' distances, Å": {"Ni": [2.47, 2.49, 2.49, 2.54, 2.55], "Al": [2.71, 2.71, 2.72, 2.83, 2.86, 2.88]}, "guest's Bader charge, e": 0.6, "guest's Bader volume, Å³": 13.0, "guest's moment, μB": 3.15, "relaxation volume, Å³": -1.0, "atoms around the guest (x y z from it, Å)": "Ni 0.02 -0.01 2.47; Ni 0.03 -0.02 -2.49; Ni -1.95 1.16 -1.04; Ni 0.02 -2.33 -1.03; Ni 2.04 1.15 -1.02; Al 2.01 1.13 1.43; Al 0.01 -2.31 1.42; Al -2.06 1.09 1.40; Al -1.99 -1.15 -1.66; Al 0.03 2.29 -1.71; Al 2.02 -1.16 -1.68"}, "path": {"about": "Energies here are r²SCAN's with the quicker settings, over form A, which is the lowest with the final ones. These hops can be repeated without end, and each round advances the guest by 2.0 Å along [1 0 0] on average.", "forms": {"A": {"energy, eV": 0.0, "form": "The guest is on a site of Al, 0.26 Å from its centre. Empty site: Al (2.5 Å from the guest)."}, "B": {"energy, eV": 0.11, "form": "The guest is on a site of Al, 0.03 Å from its centre. Empty site: Al (4.0 Å from the guest)."}, "C": {"energy, eV": 0.13, "form": "The guest is on a site of Al, 0.01 Å from its centre. Empty site: Al (4.8 Å from the guest)."}}, "hops": [{"from": "A", "to": "B", "in which": "an atom of Al moves 2.43 Å", "top, eV": 0.73}, {"from": "B", "to": "C", "in which": "an atom of Al moves 2.39 Å", "top, eV": 0.76}, {"from": "C", "to": "B", "in which": "an atom of Al moves 2.39 Å", "top, eV": 0.76}, {"from": "B", "to": "A", "in which": "an atom of Al moves 2.43 Å", "top, eV": 0.73}, {"from": "A", "to": "A", "in which": "the guest moves 2.21 Å", "top, eV": 0.52}]}, "notes_on_the_results": {"doubts": ["A host atom's hop limits the path, and atoms can take wrong sites well under its top. Cycles with two host atoms on wrong sites weren't tried, so the barrier is an upper bound."]}, "run_times": ["r²SCAN relaxation of the perfect supercell, in our DFT code (90 atoms): 26 s on 16 vCPUs (AMD EPYC).", "r²SCAN single points at the full cutoff, on the fine mesh with a search for lower electronic states, and on the coarse mesh, in our DFT code, 10 runs (89 to 90 atoms): 22 to 30 s each on one H100.", "single points in PBEsol, RPBE, optB86b-vdW, in our DFT code, 4 runs (89 to 90 atoms): 9 to 104 s each on one H100.", "relaxations of a reference crystal or molecule in each functional, in our DFT code, 8 runs (1 to 5 atoms): 6 to 34 s each on 8 vCPUs (AMD EPYC, Intel Xeon).", "a search for forms and paths with the learned potential PET-MAD-S 1.6, which only proposes structures (89 atoms): 792 s on 8 vCPUs (AMD EPYC).", "a stretch of the search for the lowest path, which is many r²SCAN relaxations and elastic bands, in our DFT code (89 atoms): 196 s on one H100.", "a search for single sites' forms with the learned potential PET-MAD-S 1.6, which only proposes structures, 2 runs (89 to 90 atoms): 107 to 449 s each on 4 vCPUs (AMD EPYC).", "r²SCAN relaxations of one site, in our DFT code, 2 runs (89 to 90 atoms): 207 to 208 s each on 8 vCPUs (AMD EPYC, AMD EPYC 9755)."]}